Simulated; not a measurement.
{"formula": "LaGaO3", "space_group": "R-3c", "property": "point defect", "of": {"defect": "O vacancy"}, "method": {"name": "DD-RSH-CAM supercell at one k-point, with the atoms held where r²SCAN left them after a search in PBEsol, and corrected for its size", "program": "VASP 6.6.1, with our DFT code for the band gap and the permittivities, and pydefect 0.10.1 for the correction", "known_error": "Seven anion vacancies' levels were 0.2 eV from measured ones on average."}, "notes": ["Charges from +2 to −2 were calculated, in a supercell of 60 atoms whose images lie 9.5 Å apart. There, at one mean-value k-point, away from Γ, VASP relaxed 13 defect structures with PBEsol, and then, with r²SCAN, the best at each charge that the defect held. A relaxation stops, often at its first step in the second functional, once it is predicted to gain under 4 meV more in the first or 8 meV in the second, and that gain is counted. One that runs out of steps may have up to 50 meV left. The size correction (after Kumagai and Oba) uses a static permittivity of 25 to 42 by axis.", "The remaining notes are on the crystal's structure and ground state.", "The gap in r²SCAN is typically 20 to 30% too narrow, by our tests."], "caution": "Some of these results are doubtful; see the notes after them.", "values": {"host_band_gap_eV": 6.5, "stable_charges": [2, 1, 0, -2], "transition_levels": [{"charges": "+2/+1", "above_valence_band_eV": 4.07, "below_conduction_band_eV": 2.43}, {"charges": "+1/0", "above_valence_band_eV": 4.19, "below_conduction_band_eV": 2.31}, {"charges": "0/-2", "above_valence_band_eV": 5.81, "below_conduction_band_eV": 0.69}]}, "structure": {"cell": {"a": 5.531, "c": 13.351}, "sites": [["La", "6a", 0, 0, 0.25], ["Ga", "6b", 0, 0, 0], ["O", "18e", 0.4389, 0, 0.25]], "relaxed_in": "r²SCAN", "starting_structure": "a calculated one from the Materials Project"}, "ground_state": {"method": "r²SCAN", "program": "our DFT code", "energy_above_hull_meV_per_atom": 0, "magnetic_order": "none"}, "notes_on_the_results": {"notes": ["VASP then ran DD-RSH-CAM on five of the defect's structures and on the perfect cell, with the atoms held. Those are the states that were stable in r²SCAN or might become so, and the hybrid hasn't tested any other charge. The valence-band top is the perfect cell's highest level, moved by r²SCAN's step from its k-point to the true top, and the gap of 6.5 eV is DD-RSH-CAM's by our DFT code. DD-RSH-CAM's share of exact exchange falls from 100% at short range to 22% at long range, which is the inverse of the crystal's electronic permittivity, and is half way between at 0.3 Å.", "As the Fermi level rises through the gap, the defect's charge goes from +2 to +1, then 0, then −2. (+2/+1) lies 4.07 eV above the valence-band top and 2.43 eV below the conduction-band bottom. (+1/0) lies 4.19 eV above the valence-band top and 2.31 eV below the conduction-band bottom. (0/−2) lies 5.81 eV above the valence-band top and 0.69 eV below the conduction-band bottom. It takes more than one electron at once (negative U), and there the charge −1 lies 0.17 eV higher.", "Counting from the valence-band top, the study from r²SCAN's energies, in HSE06's gap of 5.5 eV, has (+2/+1) at 3.38 eV; (+1/0) at 3.44 eV; (0/−2) at 5.01 eV. That puts (+2/+1) 2.09 eV, (+1/0) 2.03 eV and (0/−2) 0.46 eV below HSE06's conduction-band bottom.", "At a charge of +2, its 2 nearest Ga (at first 1.98 Å away) move about 0.15 Å outwards. At a charge of +1, with one unpaired electron, its 2 nearest Ga (at first 1.98 Å away) move about 0.05 Å outwards. At a charge of 0, its 2 nearest Ga (at first 1.98 Å away) move about 0.2 Å inwards. At a charge of −2, its 2 nearest Ga (at first 1.98 Å away) move about 0.25 Å inwards.", "Much of the conduction-band bottom lies on La, whose 4f levels r²SCAN misplaces, so the defect's levels are less sure than usual.", "The charge +1 is stable by only 0.06 eV, which is within this method's error, so it may not be stable at all. In our tests on nine oxides of Zn, Cd or main-group metals, DD-RSH-CAM's gap was always wider than the measured one, by 0.7 eV on average. So this gap may be too wide, and levels may lie nearer one edge or both than is given.", "Another form of this crystal is 1 meV per atom lower, so this one may be unstable to a distortion that this supercell can't hold."]}, "run_times": {"this_property": ["Our DFT code, r²SCAN DFPT permittivity and Born charges with their ground state (10 atoms, 80 k-points, further k-points of its own for the field's response): 11 s on 4 vCPUs (AMD EPYC 9R45).", "Our DFT code, RPA@r²SCAN dielectric matrix at one q-point with its ground state (10 atoms, 4 k-points, 1,058 empty bands, 150 eV screening cutoff): 8 s on 16 vCPUs (AMD EPYC).", "Our DFT code, DD-RSH-CAM single point (10 atoms, 50 k-points): 18 s on 16 vCPUs (AMD EPYC).", "Our DFT code, DD-RSH-CAM's screened stand-in single point with band energies (10 atoms, 50 k-points, bands at 1 k-point): 22 s on 16 vCPUs (AMD EPYC).", "Our DFT code, r²SCAN single point (10 atoms, 80 k-points): 5 s on 4 vCPUs (AMD EPYC).", "Our DFT code, HSE06 single point with band energies (10 atoms, 50 k-points, bands at 1 k-point): 29 s on 16 vCPUs (AMD EPYC).", "Our DFT code, r²SCAN single point with band energies (10 atoms, 243 k-points, bands at 4 k-points): 6 s on 4 vCPUs (AMD EPYC).", "Our DFT code, r²SCAN DFPT Γ-point phonons, permittivity and Born charges with their ground state (10 atoms, 80 k-points, further k-points of its own for the field's response): 20 s on 16 vCPUs (AMD EPYC).", "pydefect, finite-size charge corrections, 18 runs: 2 to 3 s each on 4 vCPUs (AMD EPYC), summing to 40 s.", "Its runs, timed or not, include those on the perfect crystal, and the semilocal search for the defect's structures."]}}